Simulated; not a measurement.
{"formula": "RhTe2Br", "space_group": "C2/m", "property": "spin–orbit splittings at the band edges", "method": {"name": "r²SCAN with spin–orbit coupling", "program": "dft", "known_error": "In our tests on 11 semiconductors with no atom heavier than tellurium, r²SCAN's split-off energies were typically 5% under the measured ones (in Carrier and Wei, arXiv:cond-mat/0403409), while its gaps are usually too narrow, and its spin splittings have had only one test against measurement (Sakano et al., arXiv:1205.3005)."}, "notes": ["The bands, and so the gap, were made self-consistent with spin–orbit coupling, with no atom moved.", "The crystal has an inversion, which with time reversal keeps every level twofold, so no band's spins are split.", "Coordinates of k are in the reciprocal axes of the conventional cell."], "caution": "The crystal's structure or ground state is in some doubt; see the notes after the results.", "structure": {"cell": {"a": 12.869, "b": 3.831, "c": 9.12, "beta": 104.21}, "sites": [["Rh", "4i", 0.1855, 0, 0.3145], ["Te", "4i", 0.1765, 0, 0.5991], ["Te", "4i", 0.1763, 0, 0.0264], ["Br", "4i", 0.4601, 0, 0.7478]], "relaxed_in": "r²SCAN+rVV10", "starting_structure": "a calculated one from the Alexandria database"}, "values": {"r²SCAN_gap_without_the_coupling_eV": 0.28, "r²SCAN_gap_with_the_coupling_eV": 0.26, "valence_top_at": "zone-boundary point k = (0, 0, 0.5)", "conduction_bottom_at": "near k = (0.35, 0.31, 0.19)", "valence_spin_splitting_meV": 0, "valence_spin_splitting_coefficient_α_eV_Å": 0, "conduction_spin_splitting_meV": 0, "conduction_spin_splitting_coefficient_α_eV_Å": 0}, "ground_state": {"method": "r²SCAN+rVV10", "program": "dft", "energy_above_hull_meV_per_atom": 32, "magnetic_order": "none"}, "notes_on_the_results": {"notes": ["Without the coupling, neither edge is a threefold level that lies clear of the other bands, so no split-off energy is given.", "The remaining notes are on the crystal's structure and ground state.", "In r²SCAN+rVV10, a gap as narrow as this crystal's is often half the real one, or less."]}, "run_times": {"this_property": ["r²SCAN single point, 2 runs (8 atoms): 7 s (48 k-points) and 26 s (180 k-points) on 4 vCPUs (Intel Xeon).", "r²SCAN single point with band energies (8 atoms, 120 k-points, bands at 179 k-points): 5 s on 16 vCPUs (AMD EPYC).", "r²SCAN single point with band energies (8 atoms, 120 k-points, bands at 60 k-points): 12 s on 4 vCPUs (AMD EPYC).", "r²SCAN+SOC single point with band energies (8 atoms, 80 k-points, with a search for the band edges over many further k-points): 10 s on 16 vCPUs (AMD EPYC).", "Together these used 7.0 vCPU-minutes."]}}